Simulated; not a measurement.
{"title": "Selective deposition: binding and first reactions of Ge₂H₆ [digermane] on methylated amorphous SiO₂ (a model of SiOCH), with 2.8 Si–CH₃ and 1.4 OH per nm²", "notation": "A star marks what is bound to the surface. GeH₃ is germyl.", "series": [{"series": "Selective deposition: Ge₂H₆ [digermane] on each surface", "what_changes": "the surface"}, {"series": "Selective deposition: each precursor on methylated amorphous SiO₂ (a model of SiOCH), with 2.8 Si–CH₃ and 1.4 OH per nm²", "what_changes": "the precursor"}], "method": {"slab": "The slab was cut from a glass that the learned potential PET-MAD-S 1.6 quenched from the melt, and that r²SCAN+rVV10 relaxed to zero stress. Its lower part is held, and the cut bonds there are capped with H or OH. That potential chose which silanols to condense, and CH₃ then took the place of four of the six OH that were left. One OH lies in the open, and the other is sheltered, on a Si that also bears a CH₃. r²SCAN+rVV10 relaxed that, and found none of a learned potential's annealed forms lower. For this record DFT relaxed all but the 34 held atoms of the slab's 109 (Si₂₉C₄H₂₀O₅₆), in a periodic cell of 12.05 by 12.04 Å at 91° (1.45 nm²) that is 30 Å high.", "dft": "Plane-wave PAW DFT, with a cutoff of 540 eV (around which the plane waves fade out), the Γ point alone, Gaussian smearing of 0.01 eV and a dipole correction. Each gas is one molecule in a box, at the same cutoff. Structures were converged on r²SCAN+rVV10's own forces, to 0.03 eV/Å unless a doubt says otherwise, by our optimiser, in which a learned potential only chooses the next point. Each energy is then a single point with a search for lower electronic states, magnetic ones included. The values in HSE06-D3(BJ), optB88-vdW, rev-vdW-DF2 and ωB97M-V are such single points on r²SCAN+rVV10's structures, and not those methods' own minima or saddles.", "search_for_poses": "Poses of the whole molecule were proposed by the learned potential PET-MAD-S 1.6.0 and another learned potential, from 240 starts and by brief heating. DFT relaxed 7 of the lowest. The bound state is the lowest that stayed whole, of those and of the reactions' own starts, and a lower one may exist.", "search_for_reactions": "The sorts of reaction were chosen by rule, from the molecule's groups and the face's sites. Each was searched with the potential PET-MAD (PET-MAD-S 1.6, learned from r²SCAN without spin), with D3(BJ) added, from many docked starts at a few sites of each kind and from the lowest poses, by climbing from half-made bonds and by driving them. A second search with a learned potential proposed further paths. DFT followed the likeliest paths of the likeliest sorts, going by their tops and by how firmly their products are held. A product is its own path's, and a lower one may lie at another site. A saddle has a negative curvature in DFT, and was followed down on both sides. No barrier was searched for between the gas, the bound state and a path's own start. A lower path, or another reaction altogether, may exist.", "warnings": "The optimiser's points go through the program's interface for dynamics, which can warn of a trajectory's energy whenever the search jumps to an unrelated structure. A real change of electronic state at a given structure shows against its single point, and is then listed as a doubt.", "states": "All of these are r²SCAN+rVV10's, unless a key names another method. An atom's number is its place in the cell, and a bonded neighbour is any atom within about 1.3 times the sum of the covalent radii, which at a saddle can be a mere contact. Energies count from the surface before the step, with any arriving gas far away. An imaginary wavenumber is from DFT's curvature along a direction that the optimiser's model gave, so its size is a lower limit. A slab's gap and edges are those of the whole thin slab at its k-points, surface states and underside included, so they aren't the material's own. Where a molecule has no bound empty level, its LUMO is a state of its box. The dipole is the whole cell's, and is positive where its positive end is on top. Lists of vibrations hold the other atoms still, and so can give a smaller imaginary one. Positions are those of the molecule and the atoms that hold it, with the vacuum along +z."}, "known_errors": ["This method's transition states missed our check against measurements: r²SCAN+rVV10 put 18 of 19, mostly of small molecules on silicon and metals, lower against the gas than experiments do, and was off by 0.38 eV on average (76% of their mean size, or 3.7 decades in a rate at 250 °C), and rev-vdW-DF2 by 0.30 eV (59%). A second check judged r²SCAN+rVV10's mean errors by pass marks that we fixed beforehand. Its measurements are mostly of small molecules, and its desorptions mostly of weakly bound ones, near 200 K. The 55 free-energy barriers to desorption from metals were 22% off, mostly too high, which passes, but is no better than guessing one value for all (rev-vdW-DF2 was 30% off, mostly too low, and misses). Without Au and Ag r²SCAN+rVV10's error is 32%, which would miss. The 31 on bare oxides and graphite were 18% off, which passes (rev-vdW-DF2 was 29% off, and misses). The 20 prefactors of desorption were 1.5 decades off, mostly too high, which only just passes, but is no better than guessing one value for all. The 16 free-energy barriers to a first reaction on metals were 26% off, mostly too low, which misses (rev-vdW-DF2 was 26% off, mostly too low, and misses). The 14 free-energy barriers to a layer's decomposition on metals were 51% off, mostly too high, which misses, and is no better than guessing one value for all (rev-vdW-DF2 was 50% off, and misses). The worst was four times too high, in a perfect layer that left its fragments no free site, and 3 more layers gave no value. The 10 chances that a precursor reacts at a collision were 4.2 decades off, too high in 8, which misses, and is no better than guessing one value for all (rev-vdW-DF2 was 4.0 decades off, too high in 8, and misses). About half of those references are our estimates from the dose that saturates a face, whereas the calculation is for its best site. The 12 chances that H₂ or CH₄ reacts at a collision with a metal were 1.6 decades off, too high in 12, which passes (rev-vdW-DF2 was 1.0 decades off, too high in 10, and passes). The 43 full layers' densities were 27% off, which misses. On metals the outcome was right for 42 of 43 molecules that react on heating, and 18 of 27 that leave whole, which misses. Another 5 of its slowest cases hadn't ended. No rate was checked for a precursor of Mo, Ru or Hf, on a native oxide, or for any precursor on a layer.", "In r²SCAN+rVV10, 39 bound states moved by 0.02 eV on average (1% of the binding), and by 0.2 eV at most. The tops of 34 fastest reactions moved by 0.11 eV (11% of the barrier): four were lower by 0.1 to 0.5 eV, and three were higher, the worst by 0.8 and 1.2 eV. Once a slower reaction's top fell by 0.5 eV, which made it the fastest. Both searches share their potentials and their rules for sites, so they can miss the same path.", "Outside the rates, energies are electronic ones, extrapolated to no smearing, with no zero-point, thermal or entropy terms and no spin–orbit coupling. They hold for this slab and coverage, and the slab's size wasn't varied for this case.", "The face is one ideal slab, without steps, defects or impurities other than any that its description names, and it carries one such molecule in each cell.", "These are calculated steps on ideal slabs, and no forecast of whether or where a film grows, even where the methods agree. A rule that we built on such steps called 22 of 50 published cases of selective deposition rightly (44%), where always saying “no selectivity” gets 25.", "The SiOCH slab may not be in its lowest form. "], "doubts": ["This is one patch of 1.5 nm² of one glass, whose sites differ from each other and from other patches'. It has strained small rings, and hollows about 5 Å deep. Its methyls are all on top, where a real low-k film also has them inside, and often pores."], "binding": {"value": {"quantity": "adsorption energy, which is negative where it binds. With its sign turned it's the barrier to desorption, if none lies in the way of adsorption", "eV": {"r²SCAN+rVV10": -0.43, "HSE06-D3(BJ)": -0.6, "optB88-vdW": -0.61, "rev-vdW-DF2": -0.42, "ωB97M-V": -0.49}, "agreement": "The slab's 5 methods with dispersion agree on the sign, and span 0.19 eV, or 44% of r²SCAN+rVV10's value."}, "relaxed_poses_above_the_lowest_in_r²SCAN+rVV10_eV": "0.00, 0.00, 0.00, 0.01, 0.01, 0.05, 0.06. These are the relaxations' own energies, before any search for a lower magnetic state.", "held_by": "no bond or hydrogen bond, going by distances", "shortest_distances_Å": {"its H to the face's H": 2.25}, "states": {"the surface alone": {"bonded_neighbours_Å": {"H107": "O106 0.96"}, "bader_charges_e": {"H107": 0.61}, "gap_eV": {"r²SCAN+rVV10": 6.29, "HSE06-D3(BJ)": 7.33}, "band_edges_from_the_vacuum_eV": {"r²SCAN+rVV10": {"highest_filled": -7.73, "lowest_empty": -1.43}, "HSE06-D3(BJ)": {"highest_filled": -8.57, "lowest_empty": -1.24}}, "dipole_e_Å": -0.13}, "the free molecule": {"bonded_neighbours_Å": {"Ge110": "H111 1.52, H112 1.52, H113 1.52, Ge114 2.40", "H112": "Ge110 1.52"}, "bader_charges_e": {"Ge110": 0.97, "H112": -0.32}, "homo_lumo_gap_eV": {"r²SCAN+rVV10": 6.99, "HSE06-D3(BJ)": 7.17}}, "the bound molecule": {"bonded_neighbours_Å": {"H107": "O106 0.96", "Ge110": "H111 1.52, H113 1.53, H112 1.53, Ge114 2.40", "H112": "Ge110 1.53"}, "bader_charges_e": {"H107": 0.61, "Ge110": 0.97, "H112": -0.34, "sum over the atoms from the gas": 0.03}, "gap_eV": {"r²SCAN+rVV10": 5.79, "HSE06-D3(BJ)": 6.41}, "dipole_e_Å": -0.18}}, "vibrations": {"method": "r²SCAN+rVV10, harmonic, with imaginary wavenumbers written as negative", "moving_atoms": "H6Ge2", "zero_point_energy_less_the_reactants_eV": 0.03, "wavenumbers_per_cm": [2173, 2163, 2156, 2131, 2113, 2098, 902, 897, 894, 889, 835, 748, 571, 556, 381, 359, 268, 206, 170, 52, 41, 34, 25, 17]}, "positions_Å": "O106 11.17 0.88 15.88; H107 11.99 0.39 16.00; Ge110 14.95 0.94 17.06; H111 16.28 0.36 17.50; H112 14.12 -0.18 16.43; H113 14.19 1.43 18.29; Ge114 15.14 2.75 15.49; H115 16.07 2.44 14.33; H116 15.65 4.00 16.21; H117 13.74 3.04 14.97"}, "reactions": [{"sort": "exchange of its H with the face's O–H", "equation": "O–H* + Ge₂H₆ → O–GeH₂(GeH₃)* + H₂", "reacting_bonds": {"where_the_path's_search_began": "at an OH bonded to one Si, with that group's own hydrogen", "bonds_to_form": ["H107–H112", "Ge110–O106"], "bonds_to_break": ["O106–H107", "Ge110–H112"]}, "outcome": "One saddle was found on the path.", "clusters": "A value “on a cluster” is the slab's in ωB97M-V, plus the named method's less ωB97M-V's on H10Ge2OSi, which is cut from each structure around the reacting atoms, with H on its 3 cut bonds. A gas is its own cluster. Those runs are the DFT code's, all-electron and scalar-relativistic, with the functionals in x2c-TZVPPall with added diffuse functions, and with no counterpoise correction. CCSD(T) is on restricted Hartree–Fock orbitals, with a frozen core and frozen natural orbitals, in x2c-TZVPPall, and MP2 adds the step to x2c-QZVPPall with diffuse functions, without extrapolating. Whatever the cluster leaves out, such as most of a molecule's binding by dispersion, stays the hybrid's. As a test of the cut, the change from r²SCAN+rVV10 to ωB97M-V in the barrier differs by 0.02 eV between cluster and slab, or 1% of that value.", "values": [{"quantity": "barrier, from the bound molecule to the highest saddle", "eV": {"r²SCAN+rVV10": 1.98, "HSE06-D3(BJ)": 2.06, "optB88-vdW": 1.95, "rev-vdW-DF2": 1.91, "ωB97M-V": 2.18}, "agreement": "The slab's 5 methods with dispersion span 0.27 eV, or 14% of r²SCAN+rVV10's value."}, {"quantity": "energy of the highest saddle, from the reactants apart", "eV": {"r²SCAN+rVV10": 1.55, "CCSD(T) on a cluster": 1.79, "HSE06-D3(BJ)": 1.46, "optB88-vdW": 1.34, "rev-vdW-DF2": 1.49, "ωB97M-V": 1.69}, "agreement": "The slab's 5 methods with dispersion agree on the sign, and span 0.35 eV, or 23% of r²SCAN+rVV10's value."}, {"quantity": "reaction energy with all the products on the surface, from the reactants apart", "eV": {"r²SCAN+rVV10": -0.43, "CCSD(T) on a cluster": -0.49, "HSE06-D3(BJ)": -0.52, "optB88-vdW": -0.66, "rev-vdW-DF2": -0.45, "ωB97M-V": -0.47}, "agreement": "The slab's 5 methods with dispersion agree on the sign, and span 0.23 eV, or 53% of r²SCAN+rVV10's value."}, {"quantity": "reaction energy with the by-product in the gas, from the reactants apart", "eV": {"r²SCAN+rVV10": -0.38, "CCSD(T) on a cluster": -0.43, "HSE06-D3(BJ)": -0.45, "optB88-vdW": -0.58, "rev-vdW-DF2": -0.38, "ωB97M-V": -0.41}, "agreement": "The slab's 5 methods with dispersion agree on the sign, and span 0.20 eV, or 53% of r²SCAN+rVV10's value."}, {"quantity": "desorption energy of the by-product, which includes the surface's relaxation afterwards, with no barrier searched for", "eV": {"r²SCAN+rVV10": 0.05, "CCSD(T) on a cluster": 0.07, "HSE06-D3(BJ)": 0.08, "optB88-vdW": 0.08, "rev-vdW-DF2": 0.06, "ωB97M-V": 0.07}, "agreement": "The slab's 5 methods with dispersion agree on the sign, and span 0.03 eV, about a value near zero."}], "states": [{"state": "the path's start", "is": "a minimum", "energy_eV": -0.39, "lengths_Å": {"H107–H112": 2.54, "Ge110–O106": 3.32, "O106–H107": 0.96, "Ge110–H112": 1.53}, "bonded_neighbours_Å": {"O106": "H107 0.96, Si71 1.62", "H107": "O106 0.96", "Ge110": "H111 1.52, H113 1.52, H112 1.53, Ge114 2.39", "H112": "Ge110 1.53"}, "bader_charges_e": {"O106": -1.43, "H107": 0.6, "Ge110": 0.99, "H112": -0.34, "sum over the atoms from the gas": 0.04}, "gap_eV": {"r²SCAN+rVV10": 5.78, "HSE06-D3(BJ)": 6.41}, "dipole_e_Å": -0.1}, {"state": "the saddle", "is": "a saddle", "energy_eV": 1.55, "lengths_Å": {"H107–H112": 1.03, "Ge110–O106": 2.11, "O106–H107": 1.19, "Ge110–H112": 1.86}, "angles_deg": {"O106–H107–H112": 144, "Ge110–H112–H107": 83, "H107–O106–Ge110": 69, "H112–Ge110–O106": 64}, "imaginary_wavenumber_per_cm": 1284, "bonded_neighbours_Å": {"O106": "H107 1.19, Si71 1.62, Ge110 2.11", "H107": "O106 1.19", "Ge110": "H113 1.52, H111 1.54, H112 1.86, O106 2.11, Ge114 2.41", "H112": "Ge110 1.86"}, "bader_charges_e": {"O106": -1.47, "H107": 0.46, "Ge110": 1.19, "H112": -0.41}, "gap_eV": {"r²SCAN+rVV10": 4.67, "HSE06-D3(BJ)": 5.41}, "dipole_e_Å": -0.13}, {"state": "the path's end", "is": "a minimum", "energy_eV": -0.43, "lengths_Å": {"H107–H112": 0.74, "Ge110–O106": 1.79, "O106–H107": 2.62, "Ge110–H112": 3.89}, "bonded_neighbours_Å": {"O106": "Si71 1.60, Ge110 1.79", "H107": "H112 0.74", "Ge110": "H111 1.52, H113 1.53, O106 1.79, Ge114 2.41", "H112": "H107 0.74"}, "bader_charges_e": {"O106": -1.51, "H107": 0.02, "Ge110": 1.28, "H112": -0.02}, "gap_eV": {"r²SCAN+rVV10": 5.71, "HSE06-D3(BJ)": 6.43}, "dipole_e_Å": -0.04}, {"state": "the surface after the step", "is": "a minimum", "lengths_Å": {"Ge110–O106": 1.79}, "bonded_neighbours_Å": {"O106": "Si71 1.60, Ge110 1.79", "Ge110": "H111 1.52, H113 1.53, O106 1.79, Ge114 2.41"}, "bader_charges_e": {"O106": -1.51, "Ge110": 1.29}, "gap_eV": {"r²SCAN+rVV10": 5.7, "HSE06-D3(BJ)": 6.41}, "band_edges_from_the_vacuum_eV": {"r²SCAN+rVV10": {"highest_filled": -6.98, "lowest_empty": -1.28}, "HSE06-D3(BJ)": {"highest_filled": -7.48, "lowest_empty": -1.07}}, "dipole_e_Å": -0.03}, {"state": "the leaving gas", "is": "a molecule of H₂", "lengths_Å": {"H107–H112": 0.74}, "bonded_neighbours_Å": {"H107": "H112 0.74", "H112": "H107 0.74"}, "bader_charges_e": {"H107": 0.0, "H112": 0.0}, "homo_lumo_gap_eV": {"r²SCAN+rVV10": 10.91, "HSE06-D3(BJ)": 11.48}}], "vibrations_at_its_top": {"method": "r²SCAN+rVV10, harmonic, with imaginary wavenumbers written as negative", "moving_atoms": "H7Ge2O", "zero_point_energy_less_the_reactants_eV": -0.09, "wavenumbers_per_cm": [2172, 2162, 2140, 2129, 2075, 1784, 1584, 1158, 929, 900, 889, 883, 863, 773, 757, 675, 553, 508, 360, 356, 271, 246, 244, 134, 104, 67, 43, 29, 21, -1281]}, "positions_Å": {"the saddle": "Si71 10.29 0.69 14.50; O106 11.12 0.83 15.89; H107 11.34 1.70 16.67; Ge110 13.13 0.78 16.53; H111 13.26 -0.28 15.42; H112 12.06 2.11 17.28; H113 13.18 0.05 17.86; Ge114 14.80 2.47 16.13; H115 14.91 3.36 17.37; H116 14.37 3.32 14.95; H117 16.14 1.81 15.82", "the surface after the step": "Si71 10.30 0.73 14.52; O106 11.09 0.94 15.89; Ge110 12.55 0.26 16.67; H111 12.74 -1.13 16.07; H113 12.16 0.14 18.15; Ge114 14.38 1.78 16.29; H115 14.28 2.91 17.30; H116 14.27 2.36 14.89; H117 15.71 1.06 16.46"}}, {"sort": "exchange of its GeH₃ with the face's O–H", "equation": "O–H* + Ge₂H₆ → O–GeH₃* + GeH₄", "reacting_bonds": {"where_the_path's_search_began": "at an OH bonded to one Si, with that group's own hydrogen", "bonds_to_form": ["H107–Ge114", "Ge110–O106"], "bonds_to_break": ["O106–H107", "Ge110–Ge114"]}, "outcome": "One saddle was found on the path.", "clusters": "A value “on a cluster” is the slab's in ωB97M-V, plus the named method's less ωB97M-V's on H10Ge2OSi, which is cut from each structure around the reacting atoms, with H on its 3 cut bonds. A gas is its own cluster. Those runs are the DFT code's, all-electron and scalar-relativistic, with the functionals in x2c-TZVPPall with added diffuse functions, and with no counterpoise correction. CCSD(T) is on restricted Hartree–Fock orbitals, with a frozen core and frozen natural orbitals, in x2c-TZVPPall, and MP2 adds the step to x2c-QZVPPall with diffuse functions, without extrapolating. Whatever the cluster leaves out, such as most of a molecule's binding by dispersion, stays the hybrid's. As a test of the cut, the change from r²SCAN+rVV10 to ωB97M-V in the barrier differs by 0.01 eV between cluster and slab, or 1% of that value.", "values": [{"quantity": "barrier, from the bound molecule to the highest saddle", "eV": {"r²SCAN+rVV10": 2.12, "HSE06-D3(BJ)": 2.2, "optB88-vdW": 2.07, "rev-vdW-DF2": 2.02, "ωB97M-V": 2.29}, "agreement": "The slab's 5 methods with dispersion span 0.27 eV, or 13% of r²SCAN+rVV10's value."}, {"quantity": "energy of the highest saddle, from the reactants apart", "eV": {"r²SCAN+rVV10": 1.7, "CCSD(T) on a cluster": 1.89, "HSE06-D3(BJ)": 1.6, "optB88-vdW": 1.46, "rev-vdW-DF2": 1.6, "ωB97M-V": 1.79}, "agreement": "The slab's 5 methods with dispersion agree on the sign, and span 0.33 eV, or 19% of r²SCAN+rVV10's value."}, {"quantity": "reaction energy with all the products on the surface, from the reactants apart", "eV": {"r²SCAN+rVV10": -0.39, "CCSD(T) on a cluster": -0.5, "HSE06-D3(BJ)": -0.5, "optB88-vdW": -0.59, "rev-vdW-DF2": -0.35, "ωB97M-V": -0.5}, "agreement": "The slab's 5 methods with dispersion agree on the sign, and span 0.24 eV, or 62% of r²SCAN+rVV10's value."}, {"quantity": "reaction energy with the by-product in the gas, from the reactants apart", "eV": {"r²SCAN+rVV10": -0.07, "CCSD(T) on a cluster": -0.14, "HSE06-D3(BJ)": -0.07, "optB88-vdW": -0.14, "rev-vdW-DF2": -0.05, "ωB97M-V": -0.13}, "agreement": "The slab's 5 methods with dispersion agree on the sign, and span 0.09 eV, about a value near zero."}, {"quantity": "desorption energy of the by-product, which includes the surface's relaxation afterwards, with no barrier searched for", "eV": {"r²SCAN+rVV10": 0.32, "CCSD(T) on a cluster": 0.37, "HSE06-D3(BJ)": 0.43, "optB88-vdW": 0.45, "rev-vdW-DF2": 0.3, "ωB97M-V": 0.37}, "agreement": "The slab's 5 methods with dispersion agree on the sign, and span 0.15 eV, or 47% of r²SCAN+rVV10's value."}], "states": [{"state": "the saddle", "is": "a saddle", "energy_eV": 1.7, "lengths_Å": {"H107–Ge114": 2.09, "Ge110–O106": 2.05, "O106–H107": 1.05, "Ge110–Ge114": 2.94}, "angles_deg": {"O106–H107–Ge114": 150, "Ge110–Ge114–H107": 50, "H107–O106–Ge110": 86, "Ge114–Ge110–O106": 73}, "imaginary_wavenumber_per_cm": 306, "bonded_neighbours_Å": {"O106": "H107 1.05, Si71 1.66, Ge110 2.05", "H107": "O106 1.05", "Ge110": "H112 1.51, H111 1.52, H113 1.54, O106 2.05, Ge114 2.94", "Ge114": "H117 1.54, H115 1.54, H116 1.55, Ge110 2.94"}, "bader_charges_e": {"O106": -1.46, "H107": 0.51, "Ge110": 1.44, "Ge114": 0.66}, "gap_eV": {"r²SCAN+rVV10": 3.41, "HSE06-D3(BJ)": 4.0}, "dipole_e_Å": -0.26}, {"state": "the path's end", "is": "a minimum", "energy_eV": -0.39, "lengths_Å": {"H107–Ge114": 1.52, "Ge110–O106": 1.78, "O106–H107": 2.97, "Ge110–Ge114": 4.21}, "bonded_neighbours_Å": {"O106": "Si71 1.60, Ge110 1.78", "H107": "Ge114 1.52", "Ge110": "H112 1.52, H111 1.52, H113 1.52, O106 1.78", "Ge114": "H116 1.52, H117 1.52, H107 1.52, H115 1.53"}, "bader_charges_e": {"O106": -1.51, "H107": -0.32, "Ge110": 1.66, "Ge114": 1.31}, "gap_eV": {"r²SCAN+rVV10": 6.26, "HSE06-D3(BJ)": 7.25}, "dipole_e_Å": 0.0}, {"state": "the surface after the step", "is": "a minimum", "lengths_Å": {"Ge110–O106": 1.78}, "bonded_neighbours_Å": {"O106": "Si71 1.60, Ge110 1.78", "Ge110": "H111 1.52, H112 1.52, H113 1.52, O106 1.78"}, "bader_charges_e": {"O106": -1.51, "Ge110": 1.66}, "gap_eV": {"r²SCAN+rVV10": 6.28, "HSE06-D3(BJ)": 7.26}, "band_edges_from_the_vacuum_eV": {"r²SCAN+rVV10": {"highest_filled": -7.49, "lowest_empty": -1.21}, "HSE06-D3(BJ)": {"highest_filled": -8.28, "lowest_empty": -1.01}}, "dipole_e_Å": 0.04}]}], "other_sorts_that_were_searched": [{"sort": "loss of a proton from its Ge–H to the face's O", "equation": "Ge₂H₆ → Ge₂H₅* + H*, with the H going to the face's O", "outcome": "The potential ranked it behind those above, so DFT didn't follow it."}], "rates": {"about": "Rates are by transition-state theory, from each named method's energies on r²SCAN+rVV10's structures, with a value for each temperature. The spread is the range of the methods' logarithms. rev-vdW-DF2 and optB88-vdW are close kin, so their agreement shows little. Gases are ideal, with their translation, rigid rotation, symmetry number and spin. Calculated vibrations are r²SCAN+rVV10's harmonic ones, of the whole molecule and of the surface's light atoms that it engages. A small imaginary one counts as real, and any under 50 cm⁻¹ is raised to that. Estimated vibrations come from a rule of ours, which turns a gas's rigid motions into soft vibrations and is fitted to calculated ones, so their prefactors are only typical ones. On 919 calculated states, most of them outside that fit, it misses the free energy's thermal part by 12% on average (about 13-fold in a rate at 280 °C), and by far more with bulky ligands, so it's shifted to match a like calculated state where there is one. Every site is taken to cover 0.2 nm², to match the calculated one, to ignore its neighbours and to trap each molecule that strikes it while it's empty. Desorption follows from that by detailed balance. “At once” marks a constant over kT/h, about 10¹³ s⁻¹, where this theory fails and no spread is given. A reaction's rate is how fast an unreacted site is converted for good, if that were its only reaction. A product can fall back until its by-product leaves, or until a further step uses it up, which is assumed to take a second. Only the time that a site spends unreacted is counted, so a rate can exceed that step's. The rate includes the wait for a molecule, so it can't exceed the collisions, and methods that all reach that limit may still differ on the barrier. Tunnelling, other conformers and a weakly bound molecule's free gliding are left out, so the spread isn't the whole error. These are single steps on an ideal face, and not rates of growth.", "celsius": [150, 250, 350, 450], "gas_pressure_Pa": 10, "log10_collisions_with_a_site_per_second": [4.3, 4.3, 4.2, 4.2], "the_whole_molecule": {"vibrations": "calculated", "entropy_of_adsorption_J_per_mol_K_at_250_C_and_1_bar": -147, "desorption": {"log10_prefactor_per_second_at_250_C": 15.7, "arrhenius_activation_energy_eV_at_250_C": {"r²SCAN+rVV10": 0.31, "rev-vdW-DF2": 0.31, "optB88-vdW": 0.5, "HSE06-D3(BJ)": 0.49, "ωB97M-V": 0.38}, "log10_rate_constant_per_second": {"r²SCAN+rVV10": [12.0, 12.7, "at once", "at once"], "rev-vdW-DF2": [12.0, 12.8, "at once", "at once"], "optB88-vdW": [9.7, 10.9, 11.7, 12.2], "HSE06-D3(BJ)": [9.9, 11.0, 11.8, 12.3], "ωB97M-V": [11.2, 12.1, 12.6, 13.0], "spread": [2.3, 1.9, null, null]}}, "log10_share_of_sites_taken_if_it_did_not_react": {"r²SCAN+rVV10": [-7.6, -8.4, -8.9, -9.3], "rev-vdW-DF2": [-7.7, -8.5, -9.0, -9.3], "optB88-vdW": [-5.4, -6.6, -7.4, -8.0], "HSE06-D3(BJ)": [-5.6, -6.8, -7.5, -8.1], "ωB97M-V": [-6.8, -7.8, -8.4, -8.8], "spread": [2.3, 1.9, 1.6, 1.3]}}, "reactions": [{"equation": "O–H* + Ge₂H₆ → O–GeH₂(GeH₃)* + H₂", "vibrations": "calculated", "over_its_transition_state_from_the_bound_molecule": {"log10_prefactor_per_second_at_250_C": 11.8, "arrhenius_activation_energy_eV_at_250_C": {"r²SCAN+rVV10": 1.84, "rev-vdW-DF2": 1.78, "optB88-vdW": 1.81, "HSE06-D3(BJ)": 1.93, "ωB97M-V": 2.05}, "log10_rate_constant_per_second": {"r²SCAN+rVV10": [-10.1, -5.9, -3.1, -1.0], "rev-vdW-DF2": [-9.3, -5.3, -2.5, -0.5], "optB88-vdW": [-9.8, -5.7, -2.9, -0.8], "HSE06-D3(BJ)": [-11.1, -6.7, -3.7, -1.6], "ωB97M-V": [-12.5, -7.9, -4.7, -2.4], "spread": [3.2, 2.6, 2.2, 1.9]}}, "log10_reverse_rate_constant_per_second": {"r²SCAN+rVV10": [-12.5, -8.1, -5.2, -3.0], "rev-vdW-DF2": [-12.0, -7.7, -4.8, -2.7], "optB88-vdW": [-12.7, -8.3, -5.3, -3.2], "HSE06-D3(BJ)": [-12.5, -8.2, -5.2, -3.1], "ωB97M-V": [-14.6, -9.9, -6.6, -4.3], "spread": [2.6, 2.2, 1.8, 1.6]}, "desorption_of_its_by_product": {"log10_rate_constant_per_second": {"r²SCAN+rVV10": ["at once", "at once", 13.0, 13.0], "rev-vdW-DF2": ["at once", 13.0, 12.9, 12.9], "optB88-vdW": [12.8, 12.8, 12.8, 12.7], "HSE06-D3(BJ)": [12.9, 12.9, 12.8, 12.8], "ωB97M-V": ["at once", 13.0, 12.9, 12.8], "spread": [null, null, 0.2, 0.3]}}, "log10_chance_that_a_colliding_molecule_reacts_before_it_leaves": {"r²SCAN+rVV10": [-22.1, -18.6, -16.2, -14.5], "rev-vdW-DF2": [-21.3, -18.0, -15.7, -14.1], "optB88-vdW": [-19.5, -16.6, -14.5, -13.0], "HSE06-D3(BJ)": [-21.0, -17.8, -15.5, -13.9], "ωB97M-V": [-23.7, -19.9, -17.3, -15.5], "spread": [4.2, 3.3, 2.8, 2.5]}, "log10_rate_per_site_per_second_if_it_were_the_only_reaction": {"r²SCAN+rVV10": [-17.8, -14.4, -12.0, -10.3], "rev-vdW-DF2": [-17.0, -13.8, -11.5, -9.9], "optB88-vdW": [-15.2, -12.3, -10.3, -8.8], "HSE06-D3(BJ)": [-16.7, -13.5, -11.3, -9.7], "ωB97M-V": [-19.4, -15.7, -13.1, -11.2], "spread": [4.2, 3.4, 2.8, 2.4]}}, {"equation": "O–H* + Ge₂H₆ → O–GeH₃* + GeH₄", "vibrations": "calculated and estimated", "over_its_transition_state_from_the_bound_molecule": {"log10_prefactor_per_second_at_250_C": 12.2, "log10_rate_constant_per_second": {"r²SCAN+rVV10": [-11.8, -7.2, -4.1, -1.8], "rev-vdW-DF2": [-10.6, -6.2, -3.3, -1.1], "optB88-vdW": [-11.2, -6.7, -3.7, -1.5], "HSE06-D3(BJ)": [-12.7, -7.9, -4.7, -2.4], "ωB97M-V": [-13.7, -8.8, -5.4, -3.0], "spread": [3.1, 2.6, 2.1, 1.9]}}, "log10_rate_per_site_per_second_if_it_were_the_only_reaction": {"r²SCAN+rVV10": [-19.4, -15.6, -13.0, -11.1], "rev-vdW-DF2": [-18.3, -14.7, -12.2, -10.4], "optB88-vdW": [-16.6, -13.3, -11.1, -9.5], "HSE06-D3(BJ)": [-18.3, -14.7, -12.2, -10.5], "ωB97M-V": [-20.6, -16.6, -13.8, -11.8], "spread": [4.0, 3.3, 2.7, 2.3]}}]}, "run_times": ["placing of the adsorbate's starts, by geometry alone: 2 s on 4 vCPUs (AMD EPYC).", "relaxations with a learned potential, and not DFT, 2 runs (117 atoms): 2 to 33 s each on one shared H100.", "anneals by molecular dynamics, and relaxations with a learned potential, and not DFT, 3 runs (112 to 117 atoms): 40 to 80 s each on one shared H100.", "search for poses with the learned potential PET-MAD-S 1.6.0 and D3 (117 atoms): 1,801 s on 16 vCPUs (AMD EPYC).", "r²SCAN+rVV10 relaxation, with the learned potential PET-MAD choosing the steps, 14 runs (109 to 117 atoms): 37 to 140 s each on 16 vCPUs (AMD EPYC, Intel Xeon).", "r²SCAN+rVV10 single point, with a search for lower electronic states, 14 runs (109 to 117 atoms): 43 to 173 s each on 16 vCPUs (AMD EPYC, Intel Xeon).", "r²SCAN+rVV10 relaxation of a molecule in the DFT code, with the learned potential PET-MAD choosing the steps, 3 runs (2 to 8 atoms): 17 to 65 s each on 8 vCPUs (AMD EPYC, Intel Xeon).", "r²SCAN+rVV10 single point of a molecule in the DFT code, with a search for lower electronic states, 3 runs (2 to 8 atoms): 25 to 138 s each on 8 vCPUs (AMD EPYC, Intel Xeon).", "search for the step's paths with the learned potential PET-MAD and D3(BJ), 3 runs (117 atoms): 1,782 to 5,852 s each on 16 vCPUs (AMD EPYC, Intel Xeon).", "first guesses at the step's saddles with the learned potential PET-MAD and D3(BJ), 3 runs (117 atoms): 353 to 638 s each on 16 vCPUs (AMD EPYC, Intel Xeon).", "searches for saddles and their ends with a learned potential, and not DFT, 9 runs (117 atoms): 41 to 254 s each on one shared H100.", "turning groups about their bonds, with no energies, 3 runs: 2 to 3 s each on 4 vCPUs (AMD EPYC).", "checks of the proposed structures with the learned potential PET-MAD and D3(BJ), 3 runs (117 atoms): 163 to 493 s each on 8 vCPUs (AMD EPYC).", "r²SCAN+rVV10 search for saddles and their ends in the DFT code, with the learned potential PET-MAD choosing the steps, 2 runs (117 atoms): 860 to 1,109 s each on 32 vCPUs (AMD EPYC).", "rev-vdW-DF2 single point of a molecule in the DFT code, with a search for lower electronic states, 3 runs (2 to 8 atoms): 16 to 95 s each on 8 vCPUs (AMD EPYC, Intel Xeon).", "optB88-vdW single point of a molecule in the DFT code, with a search for lower electronic states, 3 runs (2 to 8 atoms): 15 to 40 s each on 8 vCPUs (AMD EPYC, Intel Xeon).", "HSE06-D3(BJ) single point of a molecule in the DFT code, with a search for lower electronic states, 3 runs (2 to 8 atoms): 14 to 50 s each on 8 vCPUs (AMD EPYC, Intel Xeon).", "ωB97M-V single point of a molecule in the DFT code, with a search for lower electronic states, 3 runs (2 to 8 atoms): 49 to 272 s each on 8 vCPUs (AMD EPYC, Intel Xeon).", "rev-vdW-DF2 single point, with a search for lower electronic states, 2 runs (109 to 117 atoms): 36 to 41 s each on 16 vCPUs (AMD EPYC).", "optB88-vdW single point, with a search for lower electronic states, 2 runs (109 to 117 atoms): 33 to 111 s each on 16 vCPUs (AMD EPYC, Intel Xeon).", "HSE06-D3(BJ) single point, with a search for lower electronic states (109 atoms): 15 s on one H200.", "ωB97M-V single point, with a search for lower electronic states (109 atoms): 31 s on one H200.", "rev-vdW-DF2 single points on 4 structures in the DFT code, with a search for lower electronic states, 2 runs (117 atoms): 184 to 234 s each on 16 vCPUs (AMD EPYC, Intel Xeon).", "optB88-vdW single points on 4 structures in the DFT code, with a search for lower electronic states, 2 runs (117 atoms): 165 to 225 s each on 16 vCPUs (AMD EPYC).", "HSE06-D3(BJ) single points on 4 structures in the DFT code, with a search for lower electronic states, 2 runs (117 atoms): 846 to 1,974 s each on 16 vCPUs (AMD EPYC, Intel Xeon).", "ωB97M-V single points on 4 structures in the DFT code, with a search for lower electronic states, 2 runs (117 atoms): 1,817 to 3,108 s each on 16 vCPUs (AMD EPYC, Intel Xeon).", "r²SCAN+rVV10 force constants by finite differences in the DFT code, 6 runs (109 to 117 atoms): 136 to 1,277 s each on 16 vCPUs (AMD EPYC, Intel Xeon).", "r²SCAN+rVV10 force constants by finite differences in the DFT code, 2 runs (2 to 8 atoms): 78 to 189 s each on 8 vCPUs (AMD EPYC, Intel Xeon).", "HSE06-D3(BJ) single point, with a search for lower electronic states (117 atoms): 280 s on 16 vCPUs (Intel Xeon).", "ωB97M-V single point, with a search for lower electronic states (117 atoms): 767 s on 16 vCPUs (Intel Xeon).", "single points of a molecule or a capped cluster in HSE06-D3(BJ), ωB97M-V, r²SCAN+rVV10, in a triple-zeta basis, in the DFT code, 12 runs (2 to 14 atoms): 4 to 44 s each on 8 vCPUs (AMD EPYC, Intel Xeon).", "CCSD(T) of a molecule or a capped cluster in a triple-zeta basis, with MP2 in a quadruple-zeta one, in the DFT code, 12 runs (2 to 14 atoms): 6 to 393 s each on 8 vCPUs (AMD EPYC, Intel Xeon)."]}